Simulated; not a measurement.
{"formula": "ZnGa2VO6", "space_group": "C2/c", "property": "refractive index and optical absorption", "method": {"name": "r²SCAN+U by independent particles, moved to HSE06's gap, without excitons, local fields, phonons or spin–orbit coupling", "program": "dft", "known_error": "We have no test on magnets, and in our tests on 54 other crystals with direct gaps over 1.2 eV, it missed the refractive index measured below the gap by 3% on average."}, "notes": ["The onsets share the error of HSE06's gap. In our tests on seven magnetic oxides of Ti or V, HSE06's gap was 0.9 to 2.2 eV wider than the measured one.", "Coordinates of k are in the reciprocal axes of the conventional cell.", "The remaining notes are on the crystal's structure and ground state.", "r²SCAN+U can choose the wrong magnetic order, or give one to a crystal that really has none.", "A U can give moments to a compound with one d electron that really has none, as it does the metal SrVO₃, and VO₂, whose ions really pair."], "caution": "Some of these results are doubtful; see the notes after them.", "structure": {"cell": {"a": 10.35, "b": 8.147, "c": 5.802, "beta": 111.09}, "sites": [["Zn", "4e", 0, 0.2039, 0.25], ["Ga", "8f", 0.2201, 0.089, 0.7616], ["V", "4e", 0, 0.5957, 0.25], ["O", "8f", 0.0889, 0.3925, 0.1352], ["O", "8f", 0.1434, 0.0452, 0.4294], ["O", "8f", 0.1455, 0.2975, 0.7471]], "relaxed_in": "r²SCAN+U (U = 1 eV on V)", "starting_structure": "a calculated one from the Alexandria database"}, "values": {"refractive_index_at_long_wavelengths": 1.96, "electronic_permittivity": 3.84, "refractive_index_at_589_nm": 2.01, "refractive_index_at_589_nm_by_polarisation": {"nearly perpendicular to the ab plane": 1.93, "along b": 1.95, "at 5° from a": 2.15}, "birefringence_at_long_wavelengths": 0.189, "birefringence_at_589_nm": 0.221, "abbe_number": 23, "onset_of_direct_absorption_at_1_per_μm_eV": 2.96, "onset_above_band_gap_eV": 0.02, "onset_of_direct_absorption_at_10_per_μm_eV": 4.82, "direct_absorption_at_589_nm_per_μm": 0, "efficiency_of_an_ideal_solar_cell_0.5_μm_thick_by_direct_absorption_percent": 4.3}, "ground_state": {"method": "r²SCAN+U", "program": "dft", "energy_above_hull_meV_per_atom": 88, "magnetic_order": "ferromagnetic"}, "notes_on_the_results": {"notes": ["Every transition is moved up by 1.56 eV, which makes the least direct gap 2.94 eV, as in HSE06. That is also its band gap.", "The transition across r²SCAN+U's least direct gap, at a point near k = (0, 0.42, 0), is weak: its Kane energy 2|p|²/m is 0.05 eV, as a mean over polarisations. The first transition at that point whose mean Kane energy is 1 eV or more lies 2.83 eV higher.", "Some polarisation reaches 1 per μm at 2.94 eV, and at 3.23 eV all of them do, a spread of 0.29 eV. The first polarisation lies along a and the last along b, 90° apart.", "Up to 10 eV, the mean ε₂, smoothed by 0.1 eV, has peaks of 0.46 at 3.3 eV and 4.4 at 7.6 eV.", "Sunlight (AM1.5G) offers 2.2 mA/cm² above the band gap of 2.94 eV, of which a film 500 nm thick on a mirror, with no reflection at its front, absorbs 1.8. With only the radiative loss of a perfect absorber with that gap, a film's efficiency would be 4.3%. That is as uncertain as the absorption near the edge.", "The shift exceeds the gap that it corrects, so the strength of the absorption near the edge is uncertain. Where that absorption is strong, the index is uncertain too, even at long wavelengths. In a magnet one shift for all transitions is crude, and those within an ion's own shell, which colour many such crystals, are missing."]}, "run_times": {"this_property": ["HSE06 single point with band energies (20 atoms, 36 k-points, bands at 7 k-points, spin-polarised): 50 s on 16 vCPUs (AMD EPYC).", "r²SCAN+U single point with independent-particle optics (20 atoms, 240 k-points, 151 bands, k·p interpolation between the k-points, spin-polarised): 93 s on 16 vCPUs (AMD EPYC).", "r²SCAN+U single point with independent-particle optics (20 atoms, 240 k-points, 1 k-point for the optics, 36 empty bands, spin-polarised): 54 s on 16 vCPUs (AMD EPYC).", "Together these used 53 vCPU-minutes."]}}